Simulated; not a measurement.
{"material": "amorphous Y₂O₃", "defect": "interstitial Cl", "method": "These results are calculated by density functional theory, in the hybrid HSE06 unless a key names another functional. The film is modelled by 6 periodic cells, with no surface, which were chosen from 12 for a low energy and a wide gap. First the learned potential PET-MAD-S 1.6 quenched them from the melt at about 600 K/ps, with springs to keep hot anions from pairing. r²SCAN then aged each by keeping whichever of over 100 local disturbances lowered it, and r²SCAN+rVV10 relaxed it to zero stress. Plain r²SCAN then relaxed its atoms once more. Each site is a random hollow of a cell. The film only relaxes about the defect, and isn't melted or annealed with it, so an impurity that was there during growth may be bonded otherwise. The search can move the defect by a bond or more, and to another place at each charge. Our plane-wave PAW DFT code relaxed each charge at fixed volume and spin, first in r²SCAN (500 eV) from distorted starts and from the neighbouring charges' structures, and then in HSE06 (450 eV) from the best of those, and at some sites also from the bond that two holes make in the cell with nothing added, at the k-point (¼, ¼, ¼), with Γ too for the band edges. Spin–orbit coupling and zero-point motion are left out. Charged cells have Kumagai and Oba's correction, and vertical levels that of Gake et al., both in our own code, with the film's dielectric constants from perturbation theory in r²SCAN, at Γ in one to three of its cells. A carrier that is trapped away from the defect gets a point charge of its own, even in a neutral cell. Where such a neutral has one pair and no spin, the defect's point charge is shifted by the dipole of the ions' moves. With a distant carrier the correction is rough, and can be off by more than the error stated below.", "known_error": "In our tests, mostly on vacancies, H and main-group guests in oxides and nitrides, a site's thermodynamic level in HSE06 moved by 0.05 eV in VASP at the same structures (root mean square), by 0.2 in a cell four times as large, and by 0.2 with 60% more starts, which moved a mean of six sites by 0.1. Most hardly moved, and a few by 1 eV or more. Those starts moved HSE06's vertical levels by 0.4 eV, and formation energies in both HSE06 and r²SCAN by 0.2, apart from two sites in Si₃N₄. Where we compared them, HSE06's gaps of such cells lay from about 1.5 eV under measured ones (SiO₂ and AlN) to about 1 over (Nb₂O₅), so whether a level near an edge is in a real film's gap isn't settled.", "check_against_measurements": "In HSE06, eleven vertical levels in amorphous oxides were 0.9 eV from measured absorption, photoemission and detrapping energies (root mean square), which misses our bar of 0.6, though an absorption also has the attraction that these leave out. The error in a change was 1.2 eV, against 2.1 for predicting none. HSE06's thermodynamic levels in two silicate glasses failed against redox potentials in melts: under 80% of pairs were in order, and changes were worse than predicting none. A melt compensates each charge and these cells don't, and the errors follow the defect's charge, by about 1 eV for each unit.", "definitions": "A level is the Fermi level at which two relaxed charges are equal in energy, whatever barrier lies between them. A vertical level keeps the atoms of its first charge, and has no attraction between electron and hole. Each method's edges are its own highest filled and lowest empty levels of the same cell with nothing added. They can be tail states, and they and the film's own traps can lie on the miscoordinated atoms that a fast quench leaves. U is the level at which a charge gains an electron less that at which it loses one. It is given only at sites where every carrier is on or beside the defect, so its mean needn't be the difference of the mean levels. A carrier counts as spread if under about half of it lies in a sphere of 15 atoms' volume. So small a cell can't hold a shallow, hydrogen-like state. A state with no unpaired electron is spin-restricted. Some vertical levels' final states were also tried with two unpaired electrons, of parallel or opposed spins, and the lowest that is on or beside the defect counts. Each method has its own state of each charge, which is the lowest that it found before any correction, except that one with a spread carrier has to be 0.7 eV lower to count, and one with a carrier trapped elsewhere 0.5 eV. Charges that weren't tried can be lower, as the film itself can trap further carriers. A bond is any contact within 0.45 Å of the covalent radii's sum that no third atom bridges at over 80°. But two cations, or two anions, that have two N or O neighbours in common count as bonded only if they share a filled orbital near the gap. Formation energies have the Fermi level at the method's own valence edge, and exchange atoms with Cl₂ molecules. They leave out what the glass itself gained, where undoing the defect shows a gain.", "charges_tried": ["+1", "0", "−1"], "sites": 6, "levels": [{"charges": "+1/0", "above_valence_edge_in_hse06_ev": null, "below_conduction_edge_in_hse06_ev": null, "above_valence_edge_by_site_in_hse06_ev": [2.48, 2.03, 1.78, null, 1.51, 2.27], "above_valence_edge_where_all_carriers_are_on_or_beside_the_defect_in_hse06_ev": {"mean": 2.13, "standard_deviation": 0.49, "sites": 2}, "above_valence_edge_in_r2scan_ev": null, "notes_on_hse06": ["At 1 of the 6 sites a carrier lies mainly on the film's atoms beyond the defect's first neighbours at charge +1 and 0, in a trap that the film has anyway or that the defect made.", "At 1 of the 6 sites there is no value, as at charge +1 two holes may do better in the bond that they make in the cell with nothing added, which the search didn't settle.", "At 1 of the 6 sites a carrier lies mainly on the film's atoms beyond the defect's first neighbours at charge 0, in a trap that the film has anyway or that the defect made.", "At 1 of the 6 sites a carrier lies mainly on the film's atoms beyond the defect's first neighbours at charge +1, in a trap that the film has anyway or that the defect made."]}, {"charges": "0/−1", "above_valence_edge_in_hse06_ev": {"mean": 1.04, "standard_deviation": 0.14, "sites": 6}, "below_conduction_edge_in_hse06_ev": {"mean": 4.15, "standard_deviation": 0.15, "sites": 6}, "above_valence_edge_by_site_in_hse06_ev": [1.05, 1.16, 1.04, 1.23, 0.83, 0.96], "above_valence_edge_where_all_carriers_are_on_or_beside_the_defect_in_hse06_ev": {"mean": 1.02, "standard_deviation": 0.05, "sites": 3}, "above_valence_edge_in_r2scan_ev": {"mean": 0.42, "standard_deviation": 0.24, "sites": 6}, "notes_on_hse06": ["At 3 of the 6 sites a carrier lies mainly on the film's atoms beyond the defect's first neighbours at charge 0, in a trap that the film has anyway or that the defect made."]}, {"charges": "+1/−1", "above_valence_edge_in_hse06_ev": null, "below_conduction_edge_in_hse06_ev": null, "above_valence_edge_by_site_in_hse06_ev": [1.76, 1.59, 1.41, null, 1.17, 1.62], "above_valence_edge_where_all_carriers_are_on_or_beside_the_defect_in_hse06_ev": null, "above_valence_edge_in_r2scan_ev": null, "notes_on_hse06": ["At 2 of the 6 sites a carrier lies mainly on the film's atoms beyond the defect's first neighbours at charge +1, in a trap that the film has anyway or that the defect made.", "At 1 of the 6 sites there is no value, as at charge +1 two holes may do better in the bond that they make in the cell with nothing added, which the search didn't settle."]}], "vertical_levels": [{"from_charge": "0", "to_charge": "+1", "above_valence_edge_in_hse06_ev": {"mean": -0.11, "sites": 1}, "below_conduction_edge_in_hse06_ev": {"mean": 5.51, "sites": 1}, "above_valence_edge_by_site_in_hse06_ev": [-0.11, null, null, null, null, null], "notes_on_hse06": ["At 1 of the 6 sites it lies within the valence band.", "At 5 of the 6 sites there is no value, as a carrier lay away from the defect, the orbital nearest the gap wasn't the defect's, the changed state wasn't found on it, a calculation failed, or a relaxed state is in doubt. Any mean leaves such sites out."]}, {"from_charge": "0", "to_charge": "−1", "above_valence_edge_in_hse06_ev": {"mean": 2.92, "standard_deviation": 0.4, "sites": 3}, "below_conduction_edge_in_hse06_ev": {"mean": 2.34, "standard_deviation": 0.3, "sites": 3}, "above_valence_edge_by_site_in_hse06_ev": [3.38, null, 2.69, null, null, 2.69], "notes_on_hse06": ["At 3 of the 6 sites there is no value, as a carrier lay away from the defect, the orbital nearest the gap wasn't the defect's, the changed state wasn't found on it, or a calculation failed. Any mean leaves such sites out."]}], "u_by_charge_in_hse06_ev": {"0": {"mean": -1.08, "standard_deviation": 0.49, "sites": 2}}, "states_in_hse06": [{"charge": "+1", "sites_by_where_its_carriers_lie": null, "sites_where_it_is_the_lowest_of_the_charges_tried_somewhere_in_the_gap": 5, "sites_where_the_lowest_charge_is_unknown_as_one_has_no_energy": 1, "sites_by_unpaired_electrons": null, "sites_with_a_new_bond_between_anions": null, "bonds_of_the_added_Cl": null, "formation_energy_in_hse06_ev": null, "formation_energy_in_r2scan_ev": null}, {"charge": "0", "sites_by_where_its_carriers_lie": {"on or beside the defect": 3, "some trapped elsewhere in the film": 3}, "sites_where_it_is_the_lowest_of_the_charges_tried_somewhere_in_the_gap": 0, "sites_where_the_lowest_charge_is_unknown_as_one_has_no_energy": 1, "sites_by_unpaired_electrons": {"1": 6}, "sites_by_element_with_most_spin": {"O": 6}, "the_guests_spin_and_bonds_are_of": "the 3 of these sites with no carrier elsewhere", "spin_on_the_added_Cl_where_the_state_has_unpaired_electrons": {"mean": 0.2, "standard_deviation": 0.02, "sites": 3}, "bonds_of_the_added_Cl": {"Y": {"mean_number": 4.0, "mean_length_angstrom": 2.94}}, "formation_energy_in_hse06_ev": null, "formation_energy_in_r2scan_ev": null}, {"charge": "−1", "sites_where_it_is_the_lowest_of_the_charges_tried_somewhere_in_the_gap": 5, "sites_where_the_lowest_charge_is_unknown_as_one_has_no_energy": 1, "sites_by_unpaired_electrons": {"0": 6}, "bonds_of_the_added_Cl": {"Y": {"mean_number": 4.3, "mean_length_angstrom": 2.91}}, "formation_energy_in_hse06_ev": null, "formation_energy_in_r2scan_ev": null}], "film": {"cells": 6, "atoms_in_a_cell": {"O": 63, "Y": 42}, "atoms_of_all_its_cells_by_number_of_bonds_in_r2scan": {"O": {"3": 35, "4": 296, "5": 45, "6": 2}, "Y": {"5": 39, "6": 160, "7": 53}}, "density_in_r2scan_rvv10_g_per_cm3": 5.09, "static_dielectric_constant_in_r2scan": 17.94, "electronic_dielectric_constant_in_r2scan": 3.91, "gap_in_hse06_ev": 5.2, "gap_in_r2scan_ev": 4.19, "cells_found_to_trap_one_hole_stably_with_nothing_added_in_hse06": "6 of 6", "level_of_that_hole_above_valence_edge_in_hse06_ev": {"mean": 0.88, "standard_deviation": 0.12, "sites": 6}, "cells_found_to_trap_one_electron_stably_with_nothing_added_in_hse06": "6 of 6", "level_of_that_electron_above_valence_edge_in_hse06_ev": {"mean": 4.74, "standard_deviation": 0.13, "sites": 6}}, "run_times": ["a batch of r²SCAN relaxations in our DFT code, 125 runs (105 to 106 atoms): 16 to 1,505 s each on 16 vCPUs (AMD EPYC).", "a batch of r²SCAN single points in our DFT code, 6 runs (105 atoms): 10 to 14 s each on 16 vCPUs (AMD EPYC).", "a batch of HSE06 relaxations in our DFT code, 37 runs (2 to 106 atoms): 10 to 1,624 s each on 16 vCPUs (AMD EPYC, Intel Xeon).", "a batch of HSE06 single points in our DFT code, 11 runs (105 to 106 atoms): 34 to 549 s each on 16 vCPUs (AMD EPYC).", "a further HSE06 single point in our DFT code, 2 runs (106 atoms): 697 to 724 s each on 8 vCPUs (Intel Xeon).", "a further HSE06 relaxation in our DFT code, 2 runs (106 atoms): 214 to 579 s each on 16 vCPUs (Intel Xeon).", "a further r²SCAN relaxation in our DFT code, 2 runs (106 atoms): 59 to 146 s each on 16 vCPUs (Intel Xeon)."]}